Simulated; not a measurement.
{"property": "capture of carriers at a defect's level", "host": "diamond", "formula": "C", "space_group": "Fd-3m", "defect": "Al on a site of C next to an interstitial C", "symbol": "Al_C–C_i", "level": "(+1/0)", "method": "Every value is calculated by DFT, and not measured, in our plane-wave PAW DFT code. Each is under its method's name: the screened hybrid HSE06; DD-r²SCAN, which is r²SCAN with a share of 1/ε∞ = 0.173 of unscreened exact exchange; the middle-range hybrid HISS; or plain r²SCAN, whose gap is too narrow. The cell has 216 sites, on r²SCAN's lattice, with a shifted 2×2×2 k-mesh and smooth cutoffs centred on 390 eV (HSE06, DD-r²SCAN, HISS and r²SCAN). Each charge's start came from a search of many sites, shapes and spins in r²SCAN and HSE06, on an earlier build. HSE06 relaxed those starts. To find two states that a downhill path joins, one charge's structure is then given the other charge and relaxed. Each method relaxed both states at those spins, and followed each along the line through the minima, with closed shells kept unpolarised. Lower electronic states were searched for at both minima's structures, and not at the other points. The points take a looser SCF tolerance than the default, which moved a test's energy by under 0.2 meV. Where the carrier leaves its orbital on the defect, the difference of the two curves is extended as a straight line. Levels have Kumagai and Oba's correction (Phys. Rev. B 89, 195205), and count from that method's own band edges. Cross-sections follow Alkauskas, Yan and Van de Walle (Phys. Rev. B 90, 075202), on each method's anharmonic curves. All take HSE06's electron–phonon coupling with the bands within 26 meV of the edge, uncorrected for the cell's charge, and a point charge's Sommerfeld factor at HSE06's harmonic mean mass. That analysis is by our own code. There is no spin–orbit coupling, dispersion term, vibrational entropy or narrowing of the gap by vibrations.", "lab_check": {"result": "This kind missed most of the marks that were set before it was compared with measurements. Only its levels passed. The figures are HSE06's, mostly for Si, Ge and GaN, and no gate oxide or silicon nitride was checked.", "levels": "Passed in HSE06 and DD-r²SCAN, and missed in the other two. 55 of 57 were found, and missed by 0.13 eV on average (10% of the gap), and by up to 0.67. DD-r²SCAN's missed by 0.13, HISS's by 0.18 and r²SCAN's by 0.28. Differences within a host missed by 0.14 eV, which is 90% of their mean size, though those over 0.2 eV had the right sign in 93% of pairs. The only three in oxides (Ga₂O₃ and ZnO) were all about 0.4 eV too shallow (34 to 71% of their depth). HSE06's gaps of GaN and AlN are 8% too narrow, and the other hybrids' 5 to 16% too wide. Oxides' gaps may be further off.", "relaxation_energies": "Missed. 20 were too large by 0.17 eV on average (53% of the measured mean), as an offset and not a factor, and the other hybrids' were larger still. In GaN about 0.07 eV of that comes from how the measured ones are defined. Changes within a host were good to 28%, and those over 0.1 eV had the right sign in 96% of pairs. Ten phonon energies were 37% too low, largely as they leave out the ions beyond the cell.", "light": "Missed. All 16 energies were too low, by 0.45 eV on average (17%; DD-r²SCAN's missed by 12% and HISS's by 11%) and by up to 1.3 in ZnO, though changes over 0.2 eV within a host all had the right sign. Ten widths in GaN were within 11% on average, but their order was unreliable.", "cross_sections": "Missed badly. 30 of 44 got a value. The 16 that release under three times their relaxation energy were off by a median factor of 10, and by up to 10⁵. The other 14 were off by a median factor of about 6,000, and by up to 10¹⁰ or more, nearly all too low, as were all 7 at attractive centres.", "barriers": "Missed. The cross-sections' own had a value for only 11, which missed by 0.02 eV on average, or as much as their size. Of the 16 classical barriers on the curves, 8 were under 0.1 eV, and the rest were 0.12 to 2.3 eV. So a high barrier or a small cross-section here doesn't show that the real capture is slow."}, "known_error": "A random sample, of 69 levels of 25 defects, was repeated in HSE06 in a cell about twice as large, at one k-point. In gaps over 2 eV the levels moved by 0.3% of the gap on average, the relaxation energies by 1.5% of their mean and the barriers by 5% of theirs. In narrower gaps those were 1.3%, 7% and 27%, the last mostly in a few cases. Cross-sections typically moved under twofold, but at worst by over 10⁵ (in Ge). By the later, fuller set of those repeats, about one in nine distances between the minima, and one in seven Huang–Rhys factors, moved by 10% or more. Searching 26 crossings in all coordinates changed their barriers by about 20% of their mean, and lowered 5 by over 0.1 eV. In a small cell, VASP's HSE06 repeated 172 sums of the two relaxation energies to 0.3% of their mean in the wider gaps, and to 0.5% in the narrower. In one more it ended in another electronic state, and was 55% higher. A barrier that rests on an extended curve is rough. Searching 61 defects again, with three times the random moves, found a lower state at 7 of their 183 stable charges (4%).", "definitions": "Q is the mass-weighted distance along the straight line from the higher charge's minimum (x = 0) to the lower's (x = 1). A charge's relaxation energy is its energy at the other's structure above its own minimum. Its phonon energy is from the cell's curvature along Q about that minimum, and its Huang–Rhys factor counts the phonons in its relaxation. A barrier on the curves is the least classical energy at which the two states meet, with the carrier at its band's edge. Tunnelling or a crossing off the line can make a real activation energy far lower, and a repulsive centre's field adds to it. Marcus's is (released − λ)²/4λ, for the mean relaxation energy λ, where the two are within twofold. A capture is inverted if it releases more than the final charge's relaxation energy. Light's energies are vertical ones, between the level and that band's edge. They're given where they lie in the gap and both charges keep the carrier on the defect, and don't show that it glows. A width is at half height, for a Gaussian. It takes one vibration along the line for all those in the cell, and so is narrower than they would give wherever soft and stiff ones both take part. A cross-section is for direct capture by many phonons alone, into one final structure, and is the coefficient over √(3kT/m), with the density-of-states mass. It leaves out capture through excited or hydrogen-like states, other vibrations, Auger capture and light, so a real one can be far larger. The carrier is taken to be in its band, though many oxides trap holes by themselves. A host's atom between the sites, with an empty site beside it, has sometimes just swung aside by about 1 Å, with its bonds whole. A small v is a vacancy.", "notes_with_values_in_HSE06_unless_they_name_another_method": ["Some of these results are doubtful; see the notes after them."], "band_gap_eV": {"HSE06": 5.29, "DD-r²SCAN": 5.59, "HISS": 6.02, "r²SCAN": 4.36}, "level_above_valence_band_eV": {"HSE06": 2.75, "DD-r²SCAN": 2.79, "HISS": 3.1, "r²SCAN": 2.14}, "distance_between_the_minima_u½Å": {"HSE06": 2.29, "DD-r²SCAN": 2.2, "HISS": 2.24, "r²SCAN": 2.31}, "longest_move_of_an_atom_Å": {"HSE06": 0.32, "DD-r²SCAN": 0.31, "HISS": 0.31, "r²SCAN": 0.33}, "states": [{"charge": 1, "net_spin_μB": 0, "structure_in_HSE06": "One Al lies between the sites, with 10 C at 1.67 to 2.20 Å. Of the host's other atoms, these have drawn apart: C–C from 1.54 to 2.49 Å.", "relaxation_energy_eV": {"HSE06": 0.76, "DD-r²SCAN": 0.74, "HISS": 1.04, "r²SCAN": 0.49}, "phonon_energy_meV": {"HSE06": 59, "DD-r²SCAN": 59, "HISS": 62, "r²SCAN": 56}, "Huang_Rhys_factor": {"HSE06": 13.0, "DD-r²SCAN": 12.0, "HISS": 17.0, "r²SCAN": 8.8}}, {"charge": 0, "net_spin_μB": 1, "structure_in_HSE06": "One Al lies between the sites, with 10 C at 1.72 to 2.19 Å. Of the host's other atoms, these have drawn apart: C–C from 1.54 to 2.26 Å and C–C from 1.54 to 2.45 Å.", "relaxation_energy_eV": {"HSE06": 1.93, "DD-r²SCAN": 1.98, "HISS": 2.26, "r²SCAN": 1.7}, "phonon_energy_meV": {"HSE06": 56, "DD-r²SCAN": 60, "HISS": 62, "r²SCAN": 51}, "Huang_Rhys_factor": {"HSE06": 35.0, "DD-r²SCAN": 33.0, "HISS": 36.0, "r²SCAN": 33.0}}], "electron_capture": {"reaction": "Al_C–C_i(+1) + e⁻ → Al_C–C_i(0)", "centre": "attractive", "energy_released_eV": {"HSE06": 2.55, "DD-r²SCAN": 2.8, "HISS": 2.92, "r²SCAN": 2.22}, "barrier_rests_on_an_extended_curve_in": "HSE06, DD-r²SCAN, HISS and r²SCAN", "barrier_on_the_curves_eV": {"HSE06": 0.02, "DD-r²SCAN": "0.0 to 0.2, by where the extension begins", "HISS": 0.02, "r²SCAN": 0.01}, "emitted_light_eV": {"HSE06": 0.62, "DD-r²SCAN": 0.82, "HISS": 0.66, "r²SCAN": 0.51}, "absorbed_light_that_frees_the_carrier_eV": {"HSE06": 3.31, "DD-r²SCAN": 3.53, "HISS": 3.96, "r²SCAN": 2.7}, "direct_multiphonon_cross_section_at_300_K_cm²": {"HSE06": 2.7e-14, "HISS": 2.3e-14, "r²SCAN": 4e-14}, "its_range_among_the_hybrids_in_decades": 0.1, "in_HSE06": {"coupling_eV_per_u½Å": 0.026, "coupling_taken_at": "Al_C–C_i(0)", "Sommerfeld_factor_at_300_K": 17.0, "coefficient_at_300_K_cm³_per_s": 4.6e-07, "cross_section_cm²": {"150 K": 5.2e-14, "450 K": 1.9e-14}, "its_activation_energy_near_300_K_eV": -0.02}}, "hole_capture": {"reaction": "Al_C–C_i(0) + h⁺ → Al_C–C_i(+1)", "centre": "neutral", "energy_released_eV": {"HSE06": 2.75, "DD-r²SCAN": 2.79, "HISS": 3.1, "r²SCAN": 2.14}, "barrier_on_the_curves_eV": {"HSE06": "not found, as the level stops moving", "DD-r²SCAN": "not found, as the level stops moving", "HISS": "not found, as the level stops moving", "r²SCAN": "not found, as the level stops moving"}, "emitted_light_eV": {"HSE06": 1.98, "DD-r²SCAN": 2.05, "HISS": 2.06, "r²SCAN": 1.66}, "its_width_at_0_K_eV": {"HISS": 0.23}, "absorbed_light_that_frees_the_carrier_eV": {"HSE06": 4.68, "DD-r²SCAN": 4.77, "HISS": 5.36, "r²SCAN": 3.85}, "no_cross_section": "The curves give none."}, "agreement_between_methods": {"the_level_lies": {"in the gap's upper half": "HSE06 and HISS", "in the gap's lower half": "DD-r²SCAN and r²SCAN"}, "the_electron's_capture_is": {"inverted": "HSE06, DD-r²SCAN, HISS and r²SCAN"}, "the_hole's_capture_is": {"inverted": "HSE06, DD-r²SCAN, HISS and r²SCAN"}, "range_of_λ_among_the_hybrids_as_percent_of_its_mean": 21}, "atoms_in_HSE06": {"orbital_that_takes_the_carrier": "By Löwdin's projections at x = 0.5 and one k-point, which can make like atoms differ, it has 34% on C5 (mostly p) and 31% on C8 (mostly p), and 4% on the half of the atoms that is furthest from the defect.", "bonds_and_near_distances_that_change_most_Å_from_+1_to_0": ["C8–C5 1.686 → 2.262", "C7–Al1 1.921 → 2.097", "C8–Al1 1.981 → 1.847", "C6–C5 1.692 → 1.563", "C8–C3 1.663 → 1.549", "C4–Al1 1.852 → 1.961"], "columns": "atom | place at x = 0, in Å from the defect's middle | move to x = 1, in Å | moments at x = 0 and 1, in μB", "nearest_atoms": ["Al1 | 0.00 0.00 0.00 | 0.25 -0.12 -0.05 | 0.00 0.05", "C1 | -1.16 -1.16 0.32 | 0.05 0.03 -0.02 | 0.00 0.03", "C2 | 0.32 0.32 1.67 | 0.00 0.02 -0.01 | 0.00 0.02", "C3 | 1.14 1.14 0.69 | 0.02 0.05 0.05 | 0.00 0.03", "C4 | -0.86 0.98 -1.32 | 0.01 -0.04 0.04 | 0.00 0.00", "C5 | 0.98 -0.86 -1.32 | -0.19 -0.20 -0.16 | 0.00 0.29", "C6 | -0.04 -1.87 -0.42 | -0.04 -0.04 -0.08 | 0.00 0.02", "C7 | -1.87 -0.04 -0.42 | 0.06 0.02 0.00 | 0.00 0.00", "C8 | 1.95 0.11 -0.34 | 0.10 0.17 0.17 | 0.00 0.25", "C9 | 0.11 1.95 -0.34 | 0.01 -0.03 0.02 | 0.00 0.01"]}, "curves_in_HSE06": {"columns": "x | Q in u½Å | the cell's energy in eV above its own minimum, of Al_C–C_i(+1) | of Al_C–C_i(0). Brackets mark a point that the curve leaves out, as one charge's electrons are changing their state there or before it, and a dash one that wasn't obtained.", "points": ["-0.76 | -1.74 | 2.677 | –", "-0.61 | -1.40 | 1.463 | –", "-0.44 | -1.01 | 0.641 | –", "-0.30 | -0.70 | 0.262 | (1.955)", "0.00 | 0.00 | 0.000 | (1.931)", "0.25 | 0.57 | 0.106 | 1.283", "0.50 | 1.14 | 0.334 | 0.571", "0.75 | 1.72 | 0.563 | 0.136", "1.00 | 2.29 | 0.763 | 0.000", "1.25 | 2.86 | 1.016 | 0.108", "1.61 | 3.68 | 1.649 | 0.539", "1.99 | 4.56 | 2.828 | 1.553", "2.24 | 5.12 | 3.923 | 2.609"]}, "host_crystal": {"primitive_cell_Å": ["0.0000 1.7799 -1.7799", "-1.7799 -1.7799 0.0000", "0.0000 1.7799 1.7799"], "supercell_matrix": [[-3, 0, 3], [-3, 0, -3], [-3, -6, -3]], "nearest_image_Å": 10.7, "means_over_directions_in_r²SCAN": {"optical_permittivity": 5.78, "static_permittivity": 5.78}, "masses_of_one_band_and_valley_in_HSE06": {"electron": {"density_of_states": 0.48, "harmonic_mean": 0.37}, "hole": {"density_of_states": 0.61, "harmonic_mean": 0.33}}}, "notes_on_the_results": {"notes_with_values_in_HSE06_unless_they_name_another_method": ["In Al_C–C_i(+1), Al has left its site.", "Al_C–C_i(+1) is never the lowest charge if another defect of the same atoms counts at +2 (a negative U), by at least 0.15 eV: +2 and 0 are equal at 1.19 eV from the valence band's edge.", "At the other charge's structure Al_C–C_i(+1) has a lower electronic state than the one whose values are given: by 0.18 eV in HSE06 (net spin 0 μB), 0.28 eV in DD-r²SCAN (net spin 0 μB), 0.35 eV in HISS (net spin 0 μB) and 0.15 eV in r²SCAN (net spin 0 μB).", "This Al_C–C_i(0) lies 1.70 eV above the lowest that was found at that charge, and so is metastable. The level between the two charges' lowest states is at 1.04 eV from the valence band's edge.", "In Al_C–C_i(0), Al has left its site.", "In HSE06, DD-r²SCAN, HISS and r²SCAN the level stops moving along the line before it reaches the valence band. An excited state, which an extended curve may follow, or other motions could still take it there, so this doesn't show that holes are captured slowly.", "In HSE06, DD-r²SCAN and r²SCAN the carrier moves to other atoms on the way to the valence band, and the curves follow it. Its first orbital might still reach the band.", "In HSE06, DD-r²SCAN, HISS and r²SCAN the carrier changes its orbital on the defect between the minima. The curves keep to one orbital, so barriers beyond that change are less sure."]}, "run_times": ["HSE06 relaxation and search for lower electronic states in our DFT code, 4 runs (217 atoms): 21 to 34 s each on one H100.", "HSE06 in our DFT code: both charges' relaxations, the points of both curves, and the searches for lower electronic states (217 atoms): 193 s on one H100.", "HSE06 relaxation of the perfect supercell, and band edges in the primitive cell, in our DFT code (216 atoms): 9 s on one H200.", "HSE06 electron–phonon couplings with the band edges in our DFT code (217 atoms): 104 s on one H100.", "DD-r²SCAN in our DFT code: both charges' relaxations, the points of both curves, and the searches for lower electronic states (217 atoms): 223 s on one H100.", "DD-r²SCAN relaxation of the perfect supercell, and band edges in the primitive cell, in our DFT code (216 atoms): 15 s on one H200.", "HISS in our DFT code: both charges' relaxations, the points of both curves, and the searches for lower electronic states (217 atoms): 275 s on one H100.", "HISS relaxation of the perfect supercell, and band edges in the primitive cell, in our DFT code (216 atoms): 27 s on one H200.", "r²SCAN in our DFT code: both charges' relaxations, the points of both curves, and the searches for lower electronic states (217 atoms): 1,123 s on 32 vCPUs (AMD EPYC 9755).", "r²SCAN relaxation of the perfect supercell, and band edges in the primitive cell, in our DFT code (216 atoms): 27 s on 32 vCPUs (Intel Xeon)."]}